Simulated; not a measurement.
{"formula": "Tm2Pt", "space_group": "Pnma", "property": "surface energy and work function", "of": {"face": "(1 0 0)", "terminations": ["Tm, with Pt at 0.68 Å beneath it as cut", "Tm, with Tm at 0.13 Å beneath it as cut"]}, "method": {"name": "r²SCAN on a slab", "program": "our DFT code", "known_error": "In our r²SCAN tests, work functions were 0.2 eV too low on average and up to 0.7 (37 faces of 16 crystals), and five elements' mean surface energies within 21% of measurement; compounds' are untested."}, "notes": ["The surface stress is rough: in our test on one face of a metal, it went from 0.8 to 1.9 N/m with the mesh and the thickness.", "The cut breaks 19.8 Tm–Tm (3.33 to 3.68 Å) and 17.3 Tm–Pt (2.77 to 3.58 Å) bonds per nm², for the two new faces together.", "The slab's two sides differ, so its energy and stress are their means, and any pair of numbers is in the order of the terminations.", "The slab is bare and stoichiometric. A learned potential (PET-OMat) chose its cut and starting positions, from which r²SCAN relaxed it, with its middle held. A reconstruction may have been missed, and no other thickness was tried.", "The values leave out spin–orbit coupling.", "The remaining notes are on the crystal's structure and ground state.", "Tm is calculated as trivalent, with its 4f electrons held in the core, so their moment and levels are left out. Its PAW file is pslibrary's, regenerated with an added f projector that was set by agreement with VASP.", "The ground state's values with spin–orbit coupling are our DFT code's without it, plus the changes that VASP finds in r²SCAN, since our DFT code can't add it with our PAW files that hold 4f electrons in the core."], "values": {"mean_surface_energy_J_per_m2": 1.32, "work_function_eV": [2.93, 2.79], "mean_tensile_surface_stress_averaged_over_directions_N_per_m": 2.0, "outer_atoms_move_out_from_slab_middle_A": [{"Tm": 0.04}, {"Tm": -0.09}]}, "structure": {"cell": {"a": 6.999, "b": 4.696, "c": 8.61}, "sites": [["Tm", "4c", 0.0095, 0.25, 0.1671], ["Tm", "4c", 0.1437, 0.25, 0.5804], ["Pt", "4c", 0.2411, 0.25, 0.9067]], "relaxed_in": "r²SCAN", "starting_structure": "a calculated one from the Materials Project", "slab": {"atoms": 24, "thickness_A": 14.0, "surface_cell": {"a": 4.7, "b": 8.61, "gamma": 90.0}}}, "ground_state": {"method": "r²SCAN", "program": "our DFT code", "energy_above_hull_meV_per_atom": 0, "magnetic_order_without_4f_moments": "none"}, "notes_on_the_results": {"notes": ["Another cut of this face gives 1.34 J/m², as the mean of its two sides.", "Another cut of this face gives 1.37 J/m²."]}, "run_times": {"this_property": ["The learned potential PET-OMat, first guess at the structure, which DFT may not use (12 atoms): 7 s on 4 vCPUs (Intel Xeon).", "The learned potential PET-OMat, screening and relaxations of candidate slabs, 3 runs (at most 112 atoms): from 51 s (1 face) to 3.9 min (13 faces) on 16 vCPUs, summing to 5.7 min.", "Our DFT code, r²SCAN relaxation in a fixed cell, 5 runs (cell with vacuum): from 88 s (36 atoms, 30 k-points, 5 steps) to 8.0 min (48 atoms, 20 k-points, 6 steps) on 16 vCPUs (Intel Xeon), summing to 15 min.", "Our DFT code, r²SCAN single point, 9 runs: from 33 s (12 atoms, 840 k-points) to 6.8 min (48 atoms, 42 k-points, cell with vacuum) on 16 vCPUs (Intel Xeon), summing to 17 min.", "Together these used 10 vCPU-hours.", "These runs were for 5 cuts of its faces together."]}}